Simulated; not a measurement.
{"formula": "Ta2Ru5SiB2", "space_group": "P4/mbm", "property": "optical response and colour of a metal", "method": {"name": "r²SCAN", "program": "dft", "known_error": "In our tests on 21 metals, its reflectance near 633 nm missed the measured one by 4 percentage points in the median, but by 19 to 28 in copper, TiN and AuAl₂, and in an earlier test by 38 in VN."}, "notes": ["The spectrum is that of independent particles, without local fields or spin–orbit coupling. The free electrons' damping isn't calculated, but taken as 0.1 eV. The transitions between bands are smeared by 0.1 eV, and their lifetimes, which would smooth peaks and dips, are left out.", "A reflectance is a flat surface's at normal incidence, and the colour is that of its mirror reflection in daylight. They and ε are means over polarisations. The film is free-standing and has that mean ε, and the sunlight is AM1.5G. The sphere is far smaller than the wavelength, and a value for a range is a mean over photon energy.", "The lowest plasmon is taken as the first energy at which ε₁ rises through zero with an ε₂ under 2, or under 5 if that zero is sharp."], "structure": {"cell": {"a": 9.191, "c": 2.951}, "sites": [["Ta", "4g", 0.1766, 0.6766, 0], ["Ru", "2c", 0, 0.5, 0.5], ["Ru", "8j", 0.068, 0.2111, 0.5], ["Si", "2a", 0, 0, 0], ["B", "4g", 0.3751, 0.8751, 0]], "relaxed_in": "r²SCAN", "starting_structure": "a calculated one from the Alexandria database"}, "values": {"unscreened_plasma_energy_of_free_electrons_eV": 3.3, "least_unscreened_plasma_energy_over_polarisations_eV": 1.8, "polarisation_of_plasmon_and_onset": "along c", "lowest_plasmon_eV": null, "interband_onset_eV": null, "reflectance_percent": {"450 nm": 49, "550 nm": 51, "633 nm": 52, "650 nm": 51}, "permittivity_at_633_nm": {"ε1": 22, "ε2": 23}, "interband_ε2": {"0.5 eV": 35, "0.75 eV": 10, "1 eV": 6.1, "1.25 eV": 10, "1.5 eV": 18, "2 eV": 24, "3 eV": 21, "5 eV": 15}, "colour_CIELAB": {"L*": 77, "a*": 0, "b*": 2, "C*": 2}, "sunlight_absorbed_by_an_opaque_piece_percent": 49, "daylight_through_a_10_nm_film_percent": 17, "width_of_hyperbolic_range_eV": 0.0, "absorption_of_a_small_sphere_in_water_um2_per_um3": {"400 to 700 nm": 7.3, "700 to 1350 nm": 2.6}, "mean_interband_ε2_from_800_to_2500_nm": 13}, "ground_state": {"method": "r²SCAN", "program": "dft", "energy_above_hull_meV_per_atom": 0, "magnetic_order": "none"}, "notes_on_the_results": {"notes": ["The free electrons' plasma energy is 3.30 eV (1.8 across c and 5.1 along c). The plasmon is given for light polarised along c, where the crystal conducts best. That polarisation's ε₁ first rises through zero at 0.88 eV, but with an ε₂ of 7.6 that is too damped to count as a plasmon. That polarisation has no plasmon up to 24 eV.", "Up to 8 eV, the mean ε₂ of the transitions between bands has local peaks of 25 at 2.1 eV and 25 at 3.6 eV. For light polarised along c, the ε₂ of the transitions between bands is already over 1 at 0.3 eV, the lowest energy that is looked at, so no onset is given.", "At 633 nm, depending on the polarisation, it reflects 53% across c and 49% along c, a contrast of 4 points.", "Between 0.5 and 5 eV, a small sphere of it in water absorbs with its most prominent peak at 0.84 eV, where its cross-section for each volume is 7.0 μm² per μm³ and ε is −4.4 + 6.9i for the polarisation that absorbs most. By 5 eV that cross-section has risen further, to 35. The sphere's plasmon needs ε₁ near −3.5 and a small ε₂.", "From 3.91 eV to 5.14 eV, ε₁ is negative for one polarisation and positive for another, and that is the widest of several such stretches. But to count as hyperbolic it has to be larger in size than ε₂ in both, and no such range is 0.05 eV wide. Within that stretch it comes nearest at 4.76 eV, where ε is −2.1 + 15i across c and 2.2 + 17i along c."]}, "run_times": {"this_property": ["r²SCAN single point with independent-particle optics (20 atoms, 256 k-points, 270 bands, k·p interpolation between the k-points): 4.1 min on 4 vCPUs (AMD EPYC)."]}}